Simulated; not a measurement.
{"formula": "RbNa3Be4Cl12", "space_group": "R32", "property": "band gap", "method": {"name": "HSE06, without phonons or spin–orbit coupling, but for the values that name the coupling", "program": "dft"}, "structure": {"cell": {"a": 13.31, "c": 10.228}, "sites": [["Rb", "3a", 0, 0, 0], ["Na", "9d", 0.5539, 0, 0], ["Be", "3b", 0, 0, 0.5], ["Be", "9e", 0.4429, 0, 0.5], ["Cl", "9e", 0.5878, 0, 0.5], ["Cl", "9e", 0.8556, 0, 0.5], ["Cl", "18f", 0.0332, 0.2211, 0.1754]], "relaxed_in": "r²SCAN+rVV10", "starting_structure": "a calculated one from the Alexandria database"}, "values": {"band_gap_eV": 6.92, "gap_type": "direct", "valence_top_at": "Γ", "conduction_bottom_at": "Γ", "least_direct_gap_eV": 6.92, "band_gap_with_spin_orbit_eV": 6.92}, "ground_state": {"method": "r²SCAN+rVV10", "program": "dft", "energy_above_hull_meV_per_atom": 68, "band_gap_eV": 6.12, "magnetic_order": "none"}, "notes_on_the_results": {"notes": ["Spin–orbit coupling doesn't change the gap in r²SCAN on this structure, and so is taken not to change HSE06's."], "on_the_method": {"known_error": "In our tests on 19 halides to which it gave over 6 eV, HSE06 was 2 eV narrower than the measured gap on average."}}, "run_times": {"this_property": ["HSE06 single point with band energies (20 atoms, 3×3×3 k-mesh, bands at 3 k-points): 58 s on 16 vCPUs (Intel Xeon).", "r²SCAN single point, 2 runs (20 atoms): 12 s (3×3×3 k-mesh) and 26 s (100 k-points) on 4 vCPUs (Intel Xeon).", "r²SCAN single point with band energies (20 atoms, 3×3×3 k-mesh, bands at 31 k-points): 24 s on 16 vCPUs (Intel Xeon).", "r²SCAN single point with band energies (20 atoms, 3×3×3 k-mesh, bands at 3 k-points): 20 s on 4 vCPUs (Intel Xeon).", "r²SCAN+SOC single point with band energies (20 atoms, 3×3×3 k-mesh, with a search for the band edges over many further k-points): 78 s on 16 vCPUs (Intel Xeon).", "Together these used 47 vCPU-minutes.", "Of these, the runs added for a study of the band edges with spin–orbit coupling (methods run: r²SCAN, r²SCAN+SOC) used 31 vCPU-minutes.", "A calculation may also rest on runs that weren't added for it."]}}